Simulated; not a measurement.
{"formula": "Cs3WCl8", "space_group": "Cmc2_1", "property": "electric field gradients and quadrupole couplings", "method": {"name": "r²SCAN+U+rVV10 (U = 3 eV on W)", "program": "dft", "known_error": "In our tests on 74 crystals, none a known magnet or with a U, 83 quadrupole couplings lay typically 10% from the measured ones, but small ones can be far off, and in four salts with nearly degenerate d orbitals Fe's Mössbauer splittings were mostly 1.6 to 3 times too large."}, "notes": ["The gradients are for atoms at rest. Vzz is the tensor's principal value of largest size. A coupling is the size of eQVzz/h, for the isotope's tabulated quadrupole moment Q (Stone, IAEA, INDC(NDS)-0833, 2021). A site's number counts its element's sites in the structure's order.", "Spin–orbit coupling is left out, which can move the gradients at and beside W. In our tests it moved some heavy elements' by next to nothing, and Bi's in Bi₂Se₃ by over half.", "We haven't compared a gradient at W with measurement, so the known error doesn't cover it.", "The gradients are those of the magnetic state, whose order, uneven filling of the orbitals or slight distortion can give a site a gradient or an asymmetry that the structure's symmetry forbids. Where it makes a site's atoms differ, the largest is given. An NQR line leaves out the hyperfine field of that order, which would split it.", "The remaining notes are on the crystal's structure and ground state.", "The magnetic orders were compared without spin–orbit coupling, which is strong on W, and can change which is lowest.", "r²SCAN+U+rVV10 can choose the wrong magnetic order, or give one to a crystal that really has none.", "A U can give moments to a compound with one d electron that really has none, as it does the metal SrVO₃, and VO₂, whose ions really pair.", "With a U, an order of the d orbitals can distort a crystal far more than it really does."], "caution": "The crystal's structure or ground state is in some doubt; see the notes after the results.", "values": {"sites": {"Cs1": {"Vzz_1e21_V_per_m2": -11.7, "asymmetry": 0.29, "isotope": "133Cs", "quadrupole_coupling_size_MHz": 0.97, "highest_NQR_line_MHz": 0.206}, "Cs2": {"Vzz_1e21_V_per_m2": -10.8, "asymmetry": 0.18, "isotope": "133Cs", "quadrupole_coupling_size_MHz": 0.897, "highest_NQR_line_MHz": 0.192}, "W": {"Vzz_1e21_V_per_m2": 28.1, "asymmetry": 0.12}, "Cl1": {"Vzz_1e21_V_per_m2": -0.56, "asymmetry": 0.06, "Vzz_axis": "along c", "isotope": "35Cl", "quadrupole_coupling_size_MHz": 1.1, "highest_NQR_line_MHz": 0.549}, "Cl2": {"Vzz_1e21_V_per_m2": 13.5, "asymmetry": 0.48, "Vzz_axis": "towards a neighbouring W", "isotope": "35Cl", "quadrupole_coupling_size_MHz": 26.6, "highest_NQR_line_MHz": 13.8}, "Cl3": {"Vzz_1e21_V_per_m2": 1.51, "asymmetry": 0.4, "Vzz_axis": "at 74° to its shortest bond (to Cs)", "isotope": "35Cl", "quadrupole_coupling_size_MHz": 2.99, "highest_NQR_line_MHz": 1.53}, "Cl4": {"Vzz_1e21_V_per_m2": 12.9, "asymmetry": 0.41, "Vzz_axis": "towards a neighbouring W", "isotope": "35Cl", "quadrupole_coupling_size_MHz": 25.5, "highest_NQR_line_MHz": 13.1}, "Cl5": {"Vzz_1e21_V_per_m2": 12.3, "asymmetry": 0.26, "Vzz_axis": "towards a neighbouring W", "isotope": "35Cl", "quadrupole_coupling_size_MHz": 24.4, "highest_NQR_line_MHz": 12.3}, "Cl6": {"Vzz_1e21_V_per_m2": 11.7, "asymmetry": 0.32, "Vzz_axis": "towards a neighbouring W", "isotope": "35Cl", "quadrupole_coupling_size_MHz": 23.1, "highest_NQR_line_MHz": 11.8}}}, "structure": {"cell": {"a": 9.92, "b": 17.376, "c": 8.971}, "sites": [["Cs", "4a", 0, 0.1514, 0], ["Cs", "8b", 0.233, 0.0749, 0.492], ["W", "4a", 0, 0.3323, 0.5427], ["Cl", "4a", 0, 0.0025, 0.7418], ["Cl", "4a", 0, 0.2204, 0.3927], ["Cl", "4a", 0, 0.3308, 0.0547], ["Cl", "4a", 0, 0.4458, 0.688], ["Cl", "8b", 0.1645, 0.3862, 0.3871], ["Cl", "8b", 0.1665, 0.2783, 0.6936]], "relaxed_in": "r²SCAN+U+rVV10 (U = 3 eV on W)", "starting_structure": "a calculated one from the Alexandria database"}, "ground_state": {"method": "r²SCAN+U+rVV10", "program": "dft", "energy_above_hull_meV_per_atom": 68, "magnetic_order": "ferromagnetic", "kind_of_order_is_decided_in_this_method": false}, "notes_on_the_results": {"notes": ["By Löwdin's projections, Cl2's p orbital along the axis of Vzz holds 1.64 electrons, and the two across it 1.85 each on average; Cl4's p orbital along the axis of Vzz holds 1.65 electrons, and the two across it 1.85 each on average; Cl5's p orbital along the axis of Vzz holds 1.64 electrons, and the two across it 1.83 each on average. These counts move charge from anions to cations, so they compare only between sites with like neighbours, and to about 0.03 electron. In our tests such counts followed large changes of a gradient, but not always those of about 10%.", "The remaining notes are on the crystal's structure and ground state.", "The crystal's relaxation began in space group P6_3mc with 24 atoms in the primitive cell, and didn't keep that symmetry.", "The magnetic order is undecided, since the lowest states are too close to rank with confidence. The spins lie 7.3 Å or more apart and hardly couple, so they would be paramagnetic at all but the lowest temperatures.", "The electrons with a U may settle in several states, and this is the lowest that a search found in this cell.", "The gap in r²SCAN+U+rVV10 may be too narrow, but a U on Mo or W can also open a gap in a crystal that is really a metal."]}, "run_times": {"this_property": ["r²SCAN+U+rVV10 single point with electric field gradients (24 atoms, 72 k-points, spin-polarised): 69 s on 16 vCPUs (AMD EPYC).", "r²SCAN+U+rVV10 single point (24 atoms, 72 k-points, spin-polarised): 2.5 min on 16 vCPUs (Intel Xeon).", "Together these used 59 vCPU-minutes."]}}